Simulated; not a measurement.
{"formula": "La2Pd3Zn", "space_group": "Fmmm", "property": "electric field gradients and quadrupole couplings", "method": {"name": "r²SCAN", "program": "our DFT code", "known_error": "In our tests on 74 crystals, 83 quadrupole couplings of various elements lay typically 10% from the measured ones, and within 25% four times in five, though small ones can be far off."}, "notes": ["The gradients are for atoms at rest. Vzz is the tensor's principal value of largest size. A coupling is the size of eQVzz/h, for the isotope's tabulated quadrupole moment Q (Stone, IAEA, INDC(NDS)-0833, 2021). A site's number counts its element's sites in the structure's order."], "caution": "Some of these results are doubtful; see the notes after them.", "structure": {"cell": {"a": 7.71, "b": 9.196, "c": 15.243}, "sites": [["La", "8f", 0.25, 0.25, 0.25], ["La", "8g", 0.2474, 0, 0], ["Pd", "8i", 0, 0, 0.167], ["Pd", "16m", 0, 0.236, 0.4117], ["Zn", "8i", 0, 0, 0.3309]], "relaxed_in": "r²SCAN", "starting_structure": "a calculated one from the Alexandria database"}, "values": {"sites": {"La1": {"Vzz_1e21_V_per_m2": -2.08, "asymmetry": 0.61, "Vzz_axis": "along c", "isotope": "139La", "quadrupole_coupling_size_MHz": 10.4, "highest_NQR_line_MHz": 2.13}, "La2": {"Vzz_1e21_V_per_m2": 2.21, "asymmetry": 0.76, "Vzz_axis": "along a", "isotope": "139La", "quadrupole_coupling_size_MHz": 11.0, "highest_NQR_line_MHz": 2.21}, "Pd1": {"Vzz_1e21_V_per_m2": 7.92, "asymmetry": 0.84, "isotope": "105Pd", "quadrupole_coupling_size_MHz": 126, "highest_NQR_line_MHz": 34.3}, "Pd2": {"Vzz_1e21_V_per_m2": 8.9, "asymmetry": 0.31, "isotope": "105Pd", "quadrupole_coupling_size_MHz": 142, "highest_NQR_line_MHz": 41.8}, "Zn": {"Vzz_1e21_V_per_m2": 8.42, "asymmetry": 0.15, "isotope": "67Zn", "quadrupole_coupling_size_MHz": 24.8, "highest_NQR_line_MHz": 7.42}}}, "ground_state": {"method": "r²SCAN", "program": "our DFT code", "energy_above_hull_meV_per_atom": 40, "magnetic_order": "none"}, "notes_on_the_results": {"notes": ["The gradient at Pd1 and Pd2 is what is left of large parts that cancel. In our repeats of gradients over 0.3 × 10²¹ V/m² that passed our other checks, our DFT code's and VASP's sizes differed by over a quarter at 3 of 36 sites of Pd and 12 of 55 of Pt.", "At Pd1, Pd2 and Zn, a coarser mesh of k-points may change the gradient by up to a quarter, or by 0.04 × 10²¹ V/m² where it is small.", "Where the asymmetry is near 1, Vzz's sign and axis say little."]}, "run_times": {"this_property": ["Our DFT code, r²SCAN single point with electric field gradients, 2 runs (12 atoms): 12 s (400 k-points) and 20 s (720 k-points) on 16 vCPUs (AMD EPYC)."]}}